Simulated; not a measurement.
{"formula": "ZnO", "crystal": "ZnO", "space_group": "P6_3mc", "property": "how much a point defect lowers the lattice thermal conductivity", "of": {"defect": "Sn on Zn's site", "site": "2b (0.3333, 0.6667, -0.0003)", "charge": 2, "unpaired_electrons": 0, "guest's_distance_from_that_site_in_r²SCAN_Å": 0.04, "masses_amu": {"Sn": 118.7, "Zn": 65.4}, "1e20_per_cm3_as_percent_of_the_atoms": 0.12}, "series": ["Defects on Zn's site in ZnO, at a charge of +2, as scatterers of heat", "Sn on Zn's site in ZnO, at each charge, as a scatterer of heat", "Sn on Zn's site in different crystals, at a charge of +2, as a scatterer of heat"], "method": {"programs": "VASP 6.6.1 for the forces, phono3py 4.13 for three-phonon scattering and the Boltzmann equation, FourPhonon 1.3 for four-phonon scattering, and our own scripts for the sum over the three lowest branches, isotope scattering (by Tamura's formula), relaxations, force constants and T-matrix", "steps": ["The defect's spin and starting structure were taken from a separate search of ours in VASP, among several structures. By that search's energies in r²SCAN, set against HSE06's band edges, this is its stable charge for Fermi levels from 0 to 2.41 eV above the valence-band top, in a gap of 2.54 eV.", "It was relaxed in r²SCAN in supercells of 72 and 192 sites, and from r²SCAN's structure in HSE06 and in PBEsol in 72, each at that method's own lattice constants, in a uniform background charge. Since one k-point can distort a defect in the small supercell, r²SCAN relaxed it there with 3 symmetric ones, and the force that one alone then leaves was taken out of the other two methods' relaxations. Its distances and stretching constants are given for the large supercell in r²SCAN, and for the small one in the other two.", "In each of those, force constants were calculated for the guest and its first neighbours, and for any far-moved or spin-bearing atoms and their neighbours, by moves of ±0.02 Å, with symmetry used for equivalent atoms. In r²SCAN's small supercell that was done for the nearest 18 atoms, out to about the second neighbours, and every method takes the outer ones' part from there. HSE06 and PBEsol take the change from the small supercell to the large one from r²SCAN. Further out, to about 9 Å, the change in the force constants comes from the defect's strain and the pure crystal's third-order constants.", "Each phonon's rate of scattering is the T-matrix's, which holds to all orders for one defect in an endless crystal (after Mingo and others, 2010). It's averaged over the defect's orientations, multiplied by the concentration, and added to the phonon's other rates. A rate that is given for a frequency is a weighted mean over the phonons within about 12% of it, each scaled to it as the fourth power (or within about 20% and as the square, for the pure crystal's). So near a sharp resonance it can be far from the rate at that very frequency. Mass and bonds interfere, so their separate parts don't add up to the whole. A resonance here is a frequency at which one scattering channel's phase shift rises through an odd multiple of π/2, where that channel scatters as strongly as it can. It may be sharp or very broad, and is counted only if the shift goes on by at least 0.1π before it falls back. The shifts are found with the crystal's spectrum smoothed over about 0.2% of its highest frequency, so a resonance that needs a sharper feature of that spectrum, such as a flat band's edge, isn't counted. In 200 tests on coarser grids of frequencies and wavevectors, 96% gave the same result within 3%. In the others the lowest resonance moved by up to 60%, or was found on only one grid.", "The pure crystal was relaxed in each method, at 0 K and with no thermal expansion. HSE06's was relaxed in r²SCAN with the hybrid's change in the forces and stress added, as found in a supercell of 72 atoms.", "Its harmonic force constants come from moving each atom by ±0.02 Å, in r²SCAN in a supercell of 192 atoms. HSE06's and PBEsol's are those, plus the method's own difference from r²SCAN in 72 atoms. Each supercell has one k-point, away from Γ, and a cutoff of 420 eV. The dipoles' long-range part has VASP's Born charges in PBEsol, and the electronic permittivity in r²SCAN from our DFT code. It's multiplied by 1.09 in HSE06 and 0.88 in PBEsol, as fitted to their distant force constants.", "Its third- and fourth-order constants were fitted to the forces in small, randomly shaken supercells, in r²SCAN and in PBEsol. HSE06 has no fit of its own. It takes r²SCAN's, with the third order multiplied by 0.94, the ratio of the two methods' cubic forces in one shaken supercell.", "The conductivity is the lattice's alone, with three-phonon, four-phonon and natural isotope scattering, and is a mean over directions unless one is named. Relaxation times were summed over a mesh of 10,625 wavevectors, except in the three lowest branches, which our own script summed over 6,000 distinct ones that crowd towards Γ. There the three- and four-phonon rates are interpolated, with the three-phonon ones near Γ calculated on meshes two and four times as fine. For longer waves than were calculated, both are taken to fall as the square of the frequency. What the full solution of the Boltzmann equation adds to the relaxation times' result was taken from a mesh of 2,025 wavevectors, and the tunnelling between branches was added."], "known_error": "This method missed our pass mark against measurements at 300 K. For 11 impurities that give few free carriers, r²SCAN's added thermal resistivity is typically off by a factor of 1.6, either way, where the mark was 1.5. The worst three are off by 2.5 to 3, and the conductivity itself typically by 22%. Of 21 pairs of their samples that differ clearly, 15 are in the right order. A twelfth impurity gave no result. No oxide is in that check. It's much worse for dopants that give free carriers. For five in Si, 3C-SiC and GaN, the measured added resistivity is typically four times r²SCAN's, and can be far more, probably because the carriers' own scattering is left out. So these values aren't those of a crystal with that many free carriers. The change in the force constants is cut off beyond the nearest atoms, in every method alike. Against r²SCAN's own forces for a frozen sound wave, on ten dopants, that put the bonds' part of the scattering off by about 10% in the middle of the acoustic band, and by a typical factor of 1.5 (2.7 at worst) at the lowest frequencies tested, either way. Against published calculations of 12 defects, r²SCAN's added resistivity is within 40% for nine. For three shallow dopants it's about two to four times smaller than theirs, which we haven't explained."}, "results": {"r²SCAN": {"mean_conductivity_at_300_K_without_free_carriers_W_per_m_K": {"pure": 45.6, "1e17 per cm³": 45.6, "1e18 per cm³": 45.3, "1e19 per cm³": 42.6, "1e20 per cm³": 30.4, "1e21 per cm³": 12.4}, "defects_per_cm3_that_lower_it_by": {"a tenth": 1.7e+19, "half": 2.4e+20}, "with_1e20_defects_per_cm3": {"fall_at_300_K_percent": 33, "added_thermal_resistivity_at_300_K_m_K_per_kW": 11, "conductivity_at_300_K_with_part_of_the_scattering_W_per_m_K": {"the change of mass alone": 38.0, "the change of the bonds alone": 33.8}, "other_conductivities_W_per_m_K": {"across c, at 300 K": {"pure": 44.1, "with_defects": 30.3}, "along c, at 300 K": {"pure": 48.6, "with_defects": 30.5}, "at 200 K": {"pure": 77.9, "with_defects": 43.7}, "at 400 K": {"pure": 31.5, "with_defects": 23.1}, "at 600 K": {"pure": 18.9, "with_defects": 15.4}, "with boundaries that limit free paths to 20 nm, at 300 K": {"pure": 11.0, "with_defects": 9.13}, "with boundaries that limit free paths to 100 nm, at 300 K": {"pure": 22.2, "with_defects": 16.2}, "with boundaries that limit free paths to 1000 nm, at 300 K": {"pure": 36.3, "with_defects": 24.2}}, "below_which_half_of_the_heat_is_carried_by_relaxation_times_at_300_K": {"frequency_THz": {"pure": 2.4}, "free_path_nm": {"pure": 98}}, "mean_scattering_rates_of_phonons_at_300_K_per_ns": {"1.5 THz": {"by_the_defects": 5.4, "by_their_mass_alone": 0.93, "by_their_bonds_alone": 2.8, "in_the_pure_crystal": 14}, "2 THz": {"by_the_defects": 35, "by_their_mass_alone": 5.0, "by_their_bonds_alone": 12, "in_the_pure_crystal": 22}, "3 THz": {"by_the_defects": 51, "by_their_mass_alone": 22, "by_their_bonds_alone": 41, "in_the_pure_crystal": 72}, "4 THz": {"by_the_defects": 41, "by_their_mass_alone": 16, "by_their_bonds_alone": 34, "in_the_pure_crystal": 120}}}, "lowest_resonance": {"frequency_THz": 2.2}, "the_guest's_neighbours": [{"to": "3 O", "distance_Å": 1.98, "stretching_constant_eV_per_Å2": 15.9}, {"to": "1 O", "distance_Å": 1.99, "stretching_constant_eV_per_Å2": 14.6}], "Zn's_neighbours_in_the_pure_crystal": [{"to": "3 O", "distance_Å": 1.97, "stretching_constant_eV_per_Å2": 6.0}, {"to": "1 O", "distance_Å": 1.98, "stretching_constant_eV_per_Å2": 5.6}], "principal_stiffnesses_against_moving_that_atom_alone_eV_per_Å2": {"Sn": [24.8, 28.9, 28.9], "Zn in the pure crystal": [10.8, 11.5, 11.5]}}, "HSE06": {"mean_conductivity_at_300_K_without_free_carriers_W_per_m_K": {"pure": 51.5, "1e17 per cm³": 51.5, "1e18 per cm³": 51.2, "1e19 per cm³": 48.5, "1e20 per cm³": 35.3, "1e21 per cm³": 15.4}, "defects_per_cm3_that_lower_it_by": {"a tenth": 1.9e+19, "half": 2.8e+20}, "with_1e20_defects_per_cm3": {"fall_at_300_K_percent": 31, "added_thermal_resistivity_at_300_K_m_K_per_kW": 8.9, "conductivity_at_300_K_with_part_of_the_scattering_W_per_m_K": {"the change of mass alone": 42.7, "the change of the bonds alone": 39.5}, "other_conductivities_W_per_m_K": {"across c, at 300 K": {"pure": 50.4, "with_defects": 35.6}, "along c, at 300 K": {"pure": 53.7, "with_defects": 34.8}, "at 200 K": {"pure": 88.8, "with_defects": 52.3}, "at 400 K": {"pure": 35.4, "with_defects": 26.6}, "at 600 K": {"pure": 21.1, "with_defects": 17.4}, "with boundaries that limit free paths to 20 nm, at 300 K": {"pure": 11.0, "with_defects": 9.08}, "with boundaries that limit free paths to 100 nm, at 300 K": {"pure": 22.6, "with_defects": 16.5}, "with boundaries that limit free paths to 1000 nm, at 300 K": {"pure": 39.1, "with_defects": 26.5}}, "below_which_half_of_the_heat_is_carried_by_relaxation_times_at_300_K": {"frequency_THz": {"pure": 2.3}, "free_path_nm": {"pure": 140}}, "mean_scattering_rates_of_phonons_at_300_K_per_ns": {"1.5 THz": {"by_the_defects": 2.7, "by_their_mass_alone": 0.79, "by_their_bonds_alone": 1.5, "in_the_pure_crystal": 11}, "2 THz": {"by_the_defects": 13, "by_their_mass_alone": 3.9, "by_their_bonds_alone": 5.2, "in_the_pure_crystal": 18}, "3 THz": {"by_the_defects": 51, "by_their_mass_alone": 30, "by_their_bonds_alone": 40, "in_the_pure_crystal": 66}, "4 THz": {"by_the_defects": 47, "by_their_mass_alone": 19, "by_their_bonds_alone": 38, "in_the_pure_crystal": 130}}}, "lowest_resonance": {"frequency_THz": 2.5}, "the_guest's_neighbours": [{"to": "3 O", "distance_Å": 1.96, "stretching_constant_eV_per_Å2": 16.4}, {"to": "1 O", "distance_Å": 1.98, "stretching_constant_eV_per_Å2": 15.2}], "Zn's_neighbours_in_the_pure_crystal": [{"to": "3 O", "distance_Å": 1.98, "stretching_constant_eV_per_Å2": 5.6}, {"to": "1 O", "distance_Å": 1.99, "stretching_constant_eV_per_Å2": 5.2}], "principal_stiffnesses_against_moving_that_atom_alone_eV_per_Å2": {"Sn": [25.8, 30.1, 30.1], "Zn in the pure crystal": [10.6, 11.4, 11.4]}}, "PBEsol": {"mean_conductivity_at_300_K_without_free_carriers_W_per_m_K": {"pure": 44.0, "1e17 per cm³": 43.9, "1e18 per cm³": 43.6, "1e19 per cm³": 41.2, "1e20 per cm³": 29.9, "1e21 per cm³": 12.5}, "defects_per_cm3_that_lower_it_by": {"a tenth": 1.8e+19, "half": 2.7e+20}, "with_1e20_defects_per_cm3": {"fall_at_300_K_percent": 32, "added_thermal_resistivity_at_300_K_m_K_per_kW": 11, "conductivity_at_300_K_with_part_of_the_scattering_W_per_m_K": {"the change of mass alone": 36.7, "the change of the bonds alone": 33.1}, "other_conductivities_W_per_m_K": {"across c, at 300 K": {"pure": 42.8, "with_defects": 30.0}, "along c, at 300 K": {"pure": 46.3, "with_defects": 29.7}, "at 200 K": {"pure": 75.2, "with_defects": 43.4}, "at 400 K": {"pure": 30.4, "with_defects": 22.6}, "at 600 K": {"pure": 17.9, "with_defects": 14.8}, "with boundaries that limit free paths to 20 nm, at 300 K": {"pure": 10.4, "with_defects": 8.63}, "with boundaries that limit free paths to 100 nm, at 300 K": {"pure": 20.8, "with_defects": 15.4}, "with boundaries that limit free paths to 1000 nm, at 300 K": {"pure": 34.5, "with_defects": 23.5}}, "below_which_half_of_the_heat_is_carried_by_relaxation_times_at_300_K": {"frequency_THz": {"pure": 2.2}, "free_path_nm": {"pure": 110}}, "mean_scattering_rates_of_phonons_at_300_K_per_ns": {"1.5 THz": {"by_the_defects": 5.1, "by_their_mass_alone": 1.0, "by_their_bonds_alone": 2.7, "in_the_pure_crystal": 13}, "2 THz": {"by_the_defects": 35, "by_their_mass_alone": 5.9, "by_their_bonds_alone": 12, "in_the_pure_crystal": 22}, "3 THz": {"by_the_defects": 48, "by_their_mass_alone": 20, "by_their_bonds_alone": 38, "in_the_pure_crystal": 77}, "4 THz": {"by_the_defects": 35, "by_their_mass_alone": 14, "by_their_bonds_alone": 30, "in_the_pure_crystal": 120}}}, "lowest_resonance": {"frequency_THz": 2.1}, "the_guest's_neighbours": [{"to": "3 O", "distance_Å": 1.98, "stretching_constant_eV_per_Å2": 14.6}, {"to": "1 O", "distance_Å": 2.0, "stretching_constant_eV_per_Å2": 13.5}], "Zn's_neighbours_in_the_pure_crystal": [{"to": "4 O", "distance_Å": 1.97, "stretching_constant_eV_per_Å2": 5.6}], "principal_stiffnesses_against_moving_that_atom_alone_eV_per_Å2": {"Sn": [22.7, 26.4, 26.4], "Zn in the pure crystal": [10.4, 10.9, 10.9]}}}, "agreement": "At 300 K, 1e20 of these defects per cm³ lower the mean conductivity by 33% in r²SCAN, 31% in HSE06 and 32% in PBEsol. So the methods roughly agree on the added resistivity, whose largest value is 1.24 times the smallest. Beside that of the Zn that it replaces, the guest's mean stiffness is 144% higher in r²SCAN, 156% higher in HSE06 and 135% higher in PBEsol. In r²SCAN and PBEsol the change of the bonds alone scatters more than that of mass; in HSE06 the changes of mass and of the bonds scatter about equally. The lowest resonance is at 2.2 THz in r²SCAN, 2.5 THz in HSE06 and 2.1 THz in PBEsol.", "structure": {"host": {"cell_in_Å": {"r²SCAN": {"a": 3.241, "c": 5.22}, "HSE06": {"a": 3.255, "c": 5.244}, "PBEsol": {"a": 3.236, "c": 5.225}}, "sites_in_r²SCAN": [["Zn", "2b", 0.3333, 0.6667, -0.0003], ["O", "2b", 0.3333, 0.6667, 0.3793]], "starting_structure": "a measured one from the Crystallography Open Database"}, "the_guest's_place_in_r²SCAN_as_fractions_of_the_cell": [0.334, 0.667, 0.991], "nearby_atoms_in_r²SCAN_in_Å_from_the_guest_with_x_along_a_and_y_in_the_plane_of_a_and_b": [["Sn", 0.0, 0.0, 0.0], ["O", 1.63, -0.94, -0.59], ["O", 0.0, 1.89, -0.59], ["O", -1.63, -0.94, -0.59], ["O", 0.0, 0.0, 1.99], ["O", 0.0, 0.0, -3.08], ["Zn", 1.67, -0.97, -2.69], ["Zn", 0.0, 1.93, -2.69], ["Zn", -1.67, -0.97, -2.68], ["Zn", -1.7, 2.88, 0.07], ["Zn", 1.65, -2.91, 0.07], ["Zn", 3.35, 0.03, 0.07], ["Zn", 1.7, 2.88, 0.07], ["Zn", -3.35, 0.03, 0.07], ["Zn", -1.65, -2.91, 0.07], ["Zn", 1.69, -0.98, 2.73], ["Zn", 0.0, 1.95, 2.73], ["Zn", -1.69, -0.98, 2.73]]}, "notes": {"on all the methods": ["These values are for this defect alone, spread at random, with no clusters or precipitates. The higher concentrations may be far more than the crystal can dissolve.", "A charged defect comes with free carriers or with other defects that balance its charge, and their own scattering is left out, as is any heat that carriers conduct. For a shallow dopant, the free carriers can scatter more than the dopant does.", "The charge's pull on the ions is included only within the supercell. In 16 tests in r²SCAN, carrying it on to 11 Å by Coulomb's law typically raised the added resistivity by about 10% (from −4 to +21%), so it's probably a little low here, unless other charges screen that pull. The rates at the lowest frequencies typically rose by half, and at most nearly threefold, while some others fell. In 56 more tests it moved the lowest resonance by over 10% in about a tenth, and at most by a factor of two.", "Spin–orbit coupling is left out.", "In r²SCAN, the added resistivity at 1e20 per cm³ changes by 3.7% without the finest mesh of wavevectors, by relaxation times, and by 25% if the second neighbours' own force constants come from the strain alone. So the change in the bonds reaches far, and some of it probably lies beyond the atoms that were moved.", "The pure crystal's own force constants and scattering rates were calculated once beforehand, in 715 core-hours, which the runs below leave out.", "VASP prints its BRMIX warning once in a charged cell's first, rough run, since that starts from neutral atoms' density. That one is harmless."]}, "run_times": ["r²SCAN relaxation in VASP, 3 runs (72 to 192 atoms): 1,372 to 3,307 s each on 32 vCPUs (AMD EPYC).", "r²SCAN relaxation in VASP (72 atoms): 260 s on 16 vCPUs (AMD EPYC).", "r²SCAN force constants in VASP, 2 runs (72 atoms): 1,972 to 3,720 s each on 16 vCPUs (AMD EPYC, Intel Xeon).", "the change in the force constants, and the supercell's stability, 8 runs: 1 to 2 s each on 4 vCPUs (AMD EPYC, Intel Xeon).", "r²SCAN force constants in VASP, 3 runs (192 atoms): 2,815 to 3,861 s each on 32 vCPUs (AMD EPYC).", "the T-matrix, and the Boltzmann equation in phono3py, 3 runs: 169 to 191 s each on 16 vCPUs (AMD EPYC, Intel Xeon).", "the scattering's phase shifts, for any resonances, 3 runs: 67 to 77 s each on 16 vCPUs (AMD EPYC).", "HSE06 relaxation in VASP (72 atoms): 1,076 s on 32 vCPUs (Intel Xeon).", "HSE06 force constants in VASP, 3 runs (72 atoms): 1,506 to 1,858 s each on 32 vCPUs (AMD EPYC).", "PBEsol relaxation in VASP (72 atoms): 211 s on 16 vCPUs (Intel Xeon).", "PBEsol force constants in VASP (72 atoms): 1,176 s on 16 vCPUs (AMD EPYC)."]}